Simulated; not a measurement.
{"subject": "A step of wet etching: the Ge–Sn bond of GeH₃–SnH₃, attacked in water by OH⁻, with 3 further water molecules", "context": "The cluster is a free molecule that stands for one site of GeSn, with no lattice to hold it. The etchant is met in TMAH, KOH and ammonia baths. Clusters and etchants are crossed systematically, so this needn't be a workable etch, and one step's rate isn't a film's etch rate.", "cluster_smiles": "[GeH3:1][SnH3:2]", "etchant_smiles": "[OH-:3]", "numbered_atoms": "1 is the centre, 2 leaves it, and 3 or an atom like it attacks. Protons on N, O, S and halogens are free to move, so the names are of the starting forms.", "total_charge": -1, "method": {"search": "A learned potential (OrbMol-v2), with a correction for the solvent that we fitted to DFT, searched at random for the complexes, intermediates and saddles, with protons passing directly or by way of the other molecules. It kept only paths on which the named etchant breaks the named bond, though a water may bind the centre too, and which leave the cluster's other bonds whole. So an attack by another of the molecules, on another bond or on a capping group may be faster. Most of that search ran on a quicker network that we taught to copy the potential, which then refined the lowest. All structures are closed shells, so no path by way of radicals, or of the solid's own electrons and holes, was searched.", "structures_and_vibrations": "B3LYP-D4 in PySCF, in a C-PCM continuum of water with SMD's radii (but at least 2 Å for metals), then converged the lowest candidates, followed each saddle downhill to both its ends by relaxations in short steps, and gave the vibrations, by differences of its forces. Its basis is def2-SVP on H to F, and def2-TZVP on heavier atoms without the main groups' f functions, with diffuse functions on N, chalcogens and halogens. Every structure, vibration and energy here is from DFT or beyond. ", "energies": "Final energies are single points by PySCF, in the def2-TZVPD basis with density fitting, in SMD's continuum of water at 25 °C, with SMD18's radii for Br and I and at least 2 Å for each metal. Elements past Kr have def2's scalar-relativistic core potentials, and there is no other relativity, no spin–orbit coupling and no counterpoise correction. The second continuum is C-PCM, with 1.2 times the van der Waals radii (1.32 Å for H, and at least 2.4 Å for metals) and no surface tensions. The values in a vacuum are on the same structures. There most ions with two or more negative charges don't bind their last electrons, which only the basis holds in. CCSD(T) is a composite estimate of its basis limit in a vacuum, with ωB97M-V's solvation energy added: Hartree–Fock in quadruple zeta, MP2's correlation extrapolated from triple and quadruple zeta (both by PySCF), and Psi4's DLPNO-CCSD(T) less its local MP2 in triple zeta, with its normal cut-offs, but for a tight one on pairs and looser ones on triples. The bases are jun-cc-pV(n+d)Z for H, B to F and Al to Cl, cc-pwCVnZ for the d block, and aug-cc-pwCVnZ less its highest diffuse shell for the heavier p block, with core potentials from Cu on. The d block's outer cores and the heavier p block's d shells are correlated, and other cores are frozen. On 14 small reactions of ours, the local approximation was 0.014 eV (0.6% of their mean size) from canonical CCSD(T) on average, and at most 0.04 eV (3%), and bound every complex a little too weakly.", "charges_and_bond_orders": "Charges, Wiberg's bond orders (both in intrinsic atomic orbitals) and frontier levels are ωB97M-V's in SMD. Atoms are numbered by their lines in that point's own structure, and angles are in degrees.", "free_energies": "A free energy adds to each method's energy the zero-point and thermal terms of a rigid rotor and harmonic oscillator, with Grimme's free-rotor entropy for soft modes, at 1 mol/L. Each state is the lowest arrangement that was found for it, with no symmetry number or entropy of conformers, so values are for one bond. Changes of conformer and of hydrogen bonds, the moves of protons away from an intermediate's centre or within the reactants' and products' complexes, and a metal's uptake of water are all taken to be fast.", "barriers_and_rates": "The barrier is the largest rise in free energy along the path, from the separate reactants, their complex, or any intermediate that is reached before that rise's top. B3LYP-D4, with estimated thermal terms, judges which minima off the path are so reached. But where such a minimum seemed deep enough to raise the barrier, and its way in lay within about 30 kJ/mol of that top, ωB97M-V at 25 °C settles it for all methods. Every method's barrier is along the path that is lowest by ωB97M-V, which needn't be its own lowest. Rates are Eyring's, with no tunnelling or recrossing. The continuum is that of pure water at 25 °C at every temperature, which is a rough stand-in for a hot or concentrated bath, and its own entropy is counted in the energy. Bringing molecules together costs a gas's entropy here, so a barrier from the separate reactants probably grows too fast with temperature, by roughly 15 kJ/mol in 100 K, and these rates give no reliable activation energy."}, "known_errors": "These calculations missed their check against measurements, in every method. On 31 measured rates of molecules in water, ωB97M-V's barriers are 13 kJ/mol (17%) off on average, which is over a hundredfold in rate. It orders 49 of 53 clearly different pairs of molecules' rates rightly, but its differences are about as far off as the measured ones are large. Against 19 etch rates of Si, Ge and their compounds, each taken as one site's barrier, it's 27 kJ/mol (30%) off, and orders only 16 of 21 clear pairs rightly, so it doesn't predict selectivities. Its 22 activation energies are 30 kJ/mol (51%) too low on average. No molecule tested an oxidation, fluoride's attack on Si, or any bond of Si or Ge but Si–O, and nothing tested HfO₂, ZrO₂, a low-k film or any III–V compound but AlN. Water's own path also runs in such a bath, so a barrier above water's doesn't mean that this etchant slows the step. In our own tests, three new searches in place of the one, with an earlier and less thorough way of following them up, moved 102 barriers by 4 kJ/mol (6%) on average, 13 of them by over 10, and by at most 26. Converging and vibrating the structures again in a triple-zeta basis on every atom moved 21 smaller cases' barriers by 1.2 kJ/mol (1.4%) on average, and by at most 4. The forces leave out the grid's response. Adding it, on a finer grid, moved 34 structures' free energies by 0.3 kJ/mol on average (0.4% of a typical barrier), and by at most 3.", "separate_reactants": {"about": "The zero of every level is the cluster alone at 1 mol/L, and the etchant together with its waters at 1 mol/L, each in the continuum.", "cluster": {"centre": "Ge1", "centre's_charge": 0.16, "centre's_neighbours": [{"atoms": "Ge1–Sn2", "group": "SnH₃, which leaves", "length_ang": 2.61, "bond_order": 0.97, "charge": 0.59}, {"atoms": "Ge1–H3", "group": "H", "length_ang": 1.544, "bond_order": 0.97, "charge": -0.09, "angle_from_the_leaving_atom": 111}, {"atoms": "Ge1–H4", "group": "H", "length_ang": 1.543, "bond_order": 0.97, "charge": -0.09, "angle_from_the_leaving_atom": 110}, {"atoms": "Ge1–H5", "group": "H", "length_ang": 1.543, "bond_order": 0.97, "charge": -0.09, "angle_from_the_leaving_atom": 111}], "highest_filled_eV": -9.477, "lowest_empty_eV": 1.099}, "etchant_with_its_waters": {"molecules": "OH⁻ + 3 H₂O", "highest_filled_eV": -9.85}}, "mechanism": "direct: no adduct of the new group was found to lie on the path", "lowest_path_found": [{"point": "the reactants' complex", "molecules": "GeSnH₆ + OH⁻ + 3 H₂O", "free_energy_at_25_C_kJ_per_mol": {"ωB97M-V": 30.1, "PBE0-D3(BJ)": 29.5, "r²SCAN-D4": 30.2, "LC-ωPBE-D3(BJ)": 30.2, "CCSD(T)": 31.6, "ωB97M-V in C-PCM": 40.4}, "energy_without_thermal_terms_by_ωB97M-V_kJ_per_mol": -20.6, "centre": "Ge1", "centre's_charge": 0.16, "centre's_neighbours": [{"atoms": "Ge1–Sn2", "group": "SnH₃, which leaves", "length_ang": 2.609, "bond_order": 0.98, "charge": 0.56}, {"atoms": "Ge1–H7", "group": "H", "length_ang": 1.544, "bond_order": 0.97, "charge": -0.09, "angle_from_the_leaving_atom": 110}, {"atoms": "Ge1–H8", "group": "H", "length_ang": 1.542, "bond_order": 0.97, "charge": -0.09, "angle_from_the_leaving_atom": 112}, {"atoms": "Ge1–H9", "group": "H", "length_ang": 1.543, "bond_order": 0.97, "charge": -0.09, "angle_from_the_leaving_atom": 111}], "imaginary_modes_counted_as_real_per_cm": ["30i", "21i"]}, {"point": "saddle 1", "what": "Between the two ends of its descents, Ge1–O3 forms and Ge1–Sn2 breaks.", "unstable_mode_per_cm": "101i", "that_mode_mostly_changes": ["Ge1–O3", "Ge1–Sn2"], "free_energy_at_25_C_kJ_per_mol": {"ωB97M-V": 74.9, "PBE0-D3(BJ)": 72.2, "r²SCAN-D4": 67.5, "LC-ωPBE-D3(BJ)": 86.7, "CCSD(T)": 82.8, "ωB97M-V in C-PCM": 58.5}, "energy_without_thermal_terms_by_ωB97M-V_kJ_per_mol": 15.6, "centre": "Ge1", "centre's_charge": 0.43, "centre's_neighbours": [{"atoms": "Ge1–Sn2", "group": "SnH₃, which leaves", "length_ang": 2.807, "bond_order": 0.77, "charge": 0.26}, {"atoms": "Ge1–O3", "group": "OH", "length_ang": 2.187, "bond_order": 0.28, "charge": -0.88, "hydrogen_bonds_accepted": 2, "angle_from_the_leaving_atom": 178}, {"atoms": "Ge1–H7", "group": "H", "length_ang": 1.535, "bond_order": 0.94, "charge": -0.1, "angle_from_the_leaving_atom": 94}, {"atoms": "Ge1–H8", "group": "H", "length_ang": 1.534, "bond_order": 0.94, "charge": -0.1, "angle_from_the_leaving_atom": 94}, {"atoms": "Ge1–H9", "group": "H", "length_ang": 1.535, "bond_order": 0.94, "charge": -0.1, "angle_from_the_leaving_atom": 94}]}, {"point": "intermediate 1", "what": "an intermediate with the bond broken and a new group on the centre", "molecules": "GeH₄O + SnH₃⁻ + 3 H₂O", "free_energy_at_25_C_kJ_per_mol": {"ωB97M-V": 53.7, "PBE0-D3(BJ)": 56.9, "r²SCAN-D4": 50.8, "LC-ωPBE-D3(BJ)": 75.7, "CCSD(T)": 58.7, "ωB97M-V in C-PCM": 43.6}, "energy_without_thermal_terms_by_ωB97M-V_kJ_per_mol": -11.5, "centre": "Ge1", "centre's_charge": 0.82, "centre's_neighbours": [{"atoms": "Ge1–Sn2", "group": "SnH₃, which leaves", "length_ang": 4.458, "bond_order": 0, "charge": -0.21}, {"atoms": "Ge1–O3", "group": "OH", "length_ang": 1.824, "bond_order": 0.74, "charge": -0.87, "hydrogen_bonds_accepted": 1, "angle_from_the_leaving_atom": 82}, {"atoms": "Ge1–H7", "group": "H", "length_ang": 1.536, "bond_order": 0.94, "charge": -0.11, "angle_from_the_leaving_atom": 57}, {"atoms": "Ge1–H8", "group": "H", "length_ang": 1.536, "bond_order": 0.94, "charge": -0.11, "angle_from_the_leaving_atom": 73}, {"atoms": "Ge1–H9", "group": "H", "length_ang": 1.538, "bond_order": 0.94, "charge": -0.11, "angle_from_the_leaving_atom": 168}]}, {"point": "saddle 2", "what": "Between the two ends of its descents, H13 moves from O3 to Sn2.", "unstable_mode_per_cm": "910i", "that_mode_mostly_changes": ["O3–H13", "Sn2–H13"], "free_energy_at_25_C_kJ_per_mol": {"ωB97M-V": 106.2, "PBE0-D3(BJ)": 102.6, "r²SCAN-D4": 88.9, "LC-ωPBE-D3(BJ)": 112.4, "CCSD(T)": 108.2, "ωB97M-V in C-PCM": 91.9}, "energy_without_thermal_terms_by_ωB97M-V_kJ_per_mol": 61.6, "centre": "Ge1", "centre's_charge": 0.79, "centre's_neighbours": [{"atoms": "Ge1–Sn2", "group": "SnH₄, which leaves", "length_ang": 4.375, "bond_order": 0, "charge": 0.27}, {"atoms": "Ge1–O3", "group": "O", "length_ang": 1.784, "bond_order": 0.85, "charge": -0.94, "hydrogen_bonds_accepted": 3, "angle_from_the_leaving_atom": 43}, {"atoms": "Ge1–H7", "group": "H", "length_ang": 1.547, "bond_order": 0.92, "charge": -0.13, "angle_from_the_leaving_atom": 125}, {"atoms": "Ge1–H8", "group": "H", "length_ang": 1.548, "bond_order": 0.92, "charge": -0.14, "angle_from_the_leaving_atom": 66}, {"atoms": "Ge1–H9", "group": "H", "length_ang": 1.546, "bond_order": 0.92, "charge": -0.13, "angle_from_the_leaving_atom": 124}], "other_changing_bonds": [{"atoms": "Sn2–H13", "length_ang": 1.854, "bond_order": 0.74}, {"atoms": "O3–H13", "length_ang": 1.453, "bond_order": 0.22}]}, {"point": "the products' complex", "molecules": "GeH₃O⁻ + SnH₄ + 3 H₂O", "free_energy_at_25_C_kJ_per_mol": {"ωB97M-V": 43.6, "PBE0-D3(BJ)": 53.5, "r²SCAN-D4": 44.1, "LC-ωPBE-D3(BJ)": 44.5, "CCSD(T)": 46.5, "ωB97M-V in C-PCM": 46.9}, "energy_without_thermal_terms_by_ωB97M-V_kJ_per_mol": 4.1, "centre": "Ge1", "centre's_charge": 0.78, "centre's_neighbours": [{"atoms": "Ge1–Sn2", "group": "SnH₄, which leaves", "length_ang": 4.35, "bond_order": 0, "charge": 0.63}, {"atoms": "Ge1–O3", "group": "O", "length_ang": 1.772, "bond_order": 0.88, "charge": -0.97, "hydrogen_bonds_accepted": 3}, {"atoms": "Ge1–H7", "group": "H", "length_ang": 1.55, "bond_order": 0.92, "charge": -0.14}, {"atoms": "Ge1–H8", "group": "H", "length_ang": 1.552, "bond_order": 0.92, "charge": -0.14}, {"atoms": "Ge1–H9", "group": "H", "length_ang": 1.55, "bond_order": 0.91, "charge": -0.14}], "imaginary_modes_counted_as_real_per_cm": ["10i"]}], "barrier": {"at_25_C_kJ_per_mol": {"ωB97M-V": 106.2, "PBE0-D3(BJ)": 102.6, "r²SCAN-D4": 88.9, "LC-ωPBE-D3(BJ)": 112.4, "CCSD(T)": 108.2, "ωB97M-V in C-PCM": 91.9}, "range_over_the_methods_kJ_per_mol": 23.5, "that_range_as_percent_of_ωB97M-V's_barrier": 22, "by_ωB97M-V_it_runs": "from the separate reactants to saddle 2", "its_parts_by_ωB97M-V_kJ_per_mol": {"energy_in_a_vacuum": -15.3, "the_continuum": 76.9, "zero_point_energy": -3.7, "thermal_enthalpy": -0.7, "minus_T_times_entropy": 49.1}, "the_same_rise_by_the_structures'_B3LYP-D4_kJ_per_mol": 105.2}, "rates": [{"celsius": 25, "barrier_by_ωB97M-V_kJ_per_mol": 106.2, "log10_of_the_rate_per_second_with_1_mol_per_L_of_etchant": {"ωB97M-V": -5.8, "PBE0-D3(BJ)": -5.2, "r²SCAN-D4": -2.8, "LC-ωPBE-D3(BJ)": -6.9, "CCSD(T)": -6.2, "ωB97M-V in C-PCM": -3.3}, "log10_of_the_dilute_rate_constant_from_the_separate_reactants_by_ωB97M-V_L_per_mol_s": -5.8}, {"celsius": 80, "barrier_by_ωB97M-V_kJ_per_mol": 115.7, "log10_of_the_rate_per_second_with_1_mol_per_L_of_etchant": {"ωB97M-V": -4.2, "PBE0-D3(BJ)": -3.7, "r²SCAN-D4": -1.7, "LC-ωPBE-D3(BJ)": -5.2, "CCSD(T)": -4.5, "ωB97M-V in C-PCM": -2.1}}], "net_reaction": {"about": "That bond's reaction with the neutral reagent, between separate molecules in the continuum with no explicit water, each at 1 mol/L but for water, which is pure. Against eight measured equilibria, ωB97M-V's net reactions are 28 kJ/mol (109%) too favourable for the four in which HF replaces a borate's OH, and 6 (47%) off on average for the rest.", "smiles": "O + [GeH3][SnH3] >> [OH][GeH3] + [SnH4]", "free_energy_at_25_C_kJ_per_mol": {"ωB97M-V": 16.8, "PBE0-D3(BJ)": 28.8, "r²SCAN-D4": 19.7, "LC-ωPBE-D3(BJ)": 19.4, "CCSD(T)": 24.6, "ωB97M-V in C-PCM": 17.3}, "energy_without_thermal_terms_by_ωB97M-V_kJ_per_mol": 35.1}, "starts_in_the_search": 8924, "series": ["MH₃–M′H₃, in which what changes is the elements M and M′", "GeH₃–SnH₃ with each etchant"], "structures_ang": {"the separate cluster": ["Ge -0.164 -1.088 -0.749", "Sn 0.156 1.044 0.721", "H -1.612 -1.182 -1.276", "H 0.789 -1.053 -1.963", "H 0.135 -2.367 0.061", "H -0.197 2.469 -0.172", "H 1.773 1.162 1.289", "H -0.880 1.014 2.090"], "the reactants' complex": ["Ge -1.695 1.632 -1.238", "Sn -2.069 -0.480 0.249", "O 1.358 -0.951 -2.171", "O 1.206 -2.193 1.940", "O 2.193 -0.465 0.247", "O 1.117 1.697 1.252", "H -2.757 1.695 -2.358", "H -0.305 1.624 -1.905", "H -1.815 2.918 -0.396", "H -3.746 -0.695 0.563", "H -1.283 -0.315 1.768", "H -1.486 -1.906 -0.505", "H 1.699 -0.752 -1.231", "H 0.314 -1.851 2.104", "H 1.610 -1.529 1.284", "H 3.158 -0.419 0.298", "H 0.697 -0.263 -2.337", "H 0.257 1.391 1.577", "H 1.548 0.863 0.860"], "saddle 1": ["Ge 0.290 0.109 1.240", "Sn 0.488 -1.735 3.347", "O 0.121 1.476 -0.459", "O -2.245 1.070 -1.494", "O -0.898 -0.637 -3.286", "O 1.558 0.371 -2.342", "H 1.774 0.496 1.314", "H -0.174 -0.941 0.224", "H -0.742 0.984 1.964", "H 1.595 -3.088 3.165", "H -0.951 -2.616 3.837", "H 1.011 -1.157 4.922", "H 0.362 2.376 -0.191", "H -1.354 1.312 -1.076", "H -2.547 1.877 -1.936", "H -1.465 -0.074 -2.712", "H 0.012 -0.370 -3.025", "H 1.057 0.839 -1.594", "H 2.107 -0.292 -1.897"], "intermediate 1": ["Ge 0.059 -0.949 2.627", "Sn 2.566 0.379 -0.812", "O -1.281 -0.531 1.463", "O -0.965 1.843 0.149", "O -1.222 -1.909 -0.904", "O -0.996 0.461 -2.269", "H 0.983 0.277 2.694", "H 0.780 -2.193 2.088", "H -0.626 -1.211 3.978", "H 1.720 0.610 -2.406", "H 1.744 1.854 -0.142", "H 3.943 1.402 -1.392", "H -1.172 -1.103 -1.479", "H -1.088 1.024 0.694", "H 0.007 1.951 0.104", "H -2.070 -2.324 -1.124", "H -1.266 -1.106 0.656", "H -1.079 1.024 -1.461", "H -0.036 0.501 -2.463"], "saddle 2": ["Ge 1.706 0.627 -1.962", "Sn 0.306 1.358 2.117", "O 0.443 -0.022 -0.882", "O -2.132 0.265 -1.235", "O -2.324 -1.961 0.488", "O 0.443 -2.421 0.164", "H 1.050 1.217 -3.233", "H 2.481 1.739 -1.216", "H 2.683 -0.505 -2.359", "H -1.174 2.205 2.493", "H 1.492 2.546 2.593", "H 0.398 0.247 3.460", "H 0.431 0.622 0.421", "H -2.370 1.097 -0.800", "H -1.126 0.207 -1.151", "H -2.370 -1.167 -0.091", "H -1.373 -2.206 0.453", "H 0.514 -1.506 -0.260", "H 0.921 -2.341 1.003"], "the products' complex": ["Ge 1.372 1.415 0.546", "Sn -2.739 0.890 -0.774", "O 1.059 -0.291 0.182", "O 0.515 -0.934 -2.286", "O 3.028 -1.946 0.645", "O -0.686 -1.520 1.688", "H 1.416 2.244 -0.762", "H 2.735 1.559 1.274", "H 0.258 1.983 1.461", "H -1.495 1.954 -1.265", "H -2.525 -0.639 -1.515", "H -2.709 0.709 0.929", "H -0.449 -0.864 -2.355", "H -4.259 1.530 -1.242", "H 0.717 -0.664 -1.329", "H 3.019 -2.106 1.600", "H 2.273 -1.288 0.487", "H -0.023 -1.019 1.108", "H -1.506 -1.011 1.606"]}, "run_times": ["search by a learned potential (OrbMol-v2) plus a model of solvation, 2 runs (11 to 19 atoms): 298 to 1,022 s each on 16 vCPUs (AMD EPYC).", "convergence of saddles, with the descents to their ends, by B3LYP-D4 in C-PCM water, in PySCF, 2 runs (19 atoms): 522 to 627 s each on 8 vCPUs (AMD EPYC).", "relaxation of the lowest candidates by B3LYP-D4 in C-PCM water, in PySCF, 3 runs (19 atoms): 216 to 527 s each on 8 vCPUs (AMD EPYC).", "vibrations by B3LYP-D4 in C-PCM water, in PySCF, 5 runs (19 atoms): 265 to 346 s each on 16 vCPUs (AMD EPYC, Intel Xeon).", "search by a learned potential (OrbMol-v2) plus a model of solvation, 4 runs (3 to 8 atoms): 10 to 22 s each on 4 vCPUs (AMD EPYC).", "relaxation of the lowest candidates by B3LYP-D4 in C-PCM water, in PySCF, 5 runs (3 to 11 atoms): 13 to 108 s each on 4 vCPUs (AMD EPYC).", "vibrations by B3LYP-D4 in C-PCM water, in PySCF, 5 runs (3 to 11 atoms): 7 to 101 s each on 4 vCPUs (AMD EPYC).", "def2-TZVPD single points in PySCF, in four functionals in SMD water, and in ωB97M-V also in C-PCM and a vacuum, 10 runs (3 to 19 atoms): 18 to 398 s each on 4 vCPUs (AMD EPYC, Intel Xeon)."]}